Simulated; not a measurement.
{"subject": "Segregation of Sb in place of Si to the coincidence interface of Si-terminated NiSi2(111) with Ti-terminated TiN(111)", "series": ["Guests in place of Si at the coincidence interface of Si-terminated NiSi2(111) with Ti-terminated TiN(111), in which the guest changes", "Sb in place of Si at the interfaces of NiSi2 (fluorite), in which the other material or the faces that meet changes"], "method": "Plane-wave PAW r²SCAN, at a cutoff of 510 eV, with no spin–orbit coupling, zero-point energy or entropy. The periodic cell has 189 sites and one guest for every 0.88 nm² of the interface, 10.1 Å from its images. Its size is fixed, and its second interface, whose atoms are held, is 16.0 Å away across the NiSi2. The learned potential PET-MAD proposed forms at the interface from 47 starts. r²SCAN relaxed 6 of those forms, mostly the likeliest to be lowest. The perfect crystal, in a cell of 96 sites, was searched likewise. Throughout, the perfect crystal included, the guest replaces one Si atom. It may prefer another sort of site, which isn't compared here. A guest beside a vacancy wasn't tried, and a large one may lie lower there. Nor was it tried on the sites of the TiN or inside that, where it may lie lower. Relaxations ran to 0.015 eV/Å, looser than the program's default, on 4 k-points with a Gaussian smearing of 0.25 eV. Each energy is a single point on 27 k-points, at a smearing of 0.15 eV, with a search for lower electronic states, extrapolated to no smearing. In those the program solves a few k-points and interpolates to the rest, which isn't its default, and the search's trials take a coarser mesh. The other cells' meshes are about as dense. The other methods are such single points on r²SCAN's lowest structures, scaled to their own volume of NiSi2: PBEsol (480 eV, lengths × 1.0007) and RPBE (480 eV, lengths × 1.0174). Neighbours are an element's atoms up to 1.25 times as far as its nearest. A segregation energy is a form's energy less that of the guest's lowest form in the perfect crystal, so a negative one means that the interface binds it. Whether the guest would dissolve or precipitate isn't tested.", "known_errors": "In our tests on 6 cases at interfaces, twice the area moved the lowest segregation energy by 0.04 eV on average (8% of the mean size, and at most 0.11 eV), and the change in the work of separation by 0.07 eV on average (8% of the mean size, and at most 0.18 eV). Harder searches on other potentials found a form over 0.05 eV lower, in the bulk or at the interface, in none of 20 random cases, and on the faces in 4 of 20. None of those tests had a compound wire or SiO2. ", "lab_check": "Too few measurements could be compared to pass or fail our segregation energies at interfaces. Against the only one, a loosely measured enthalpy at Al's interface with Al₂O₃, r²SCAN bound the guest too weakly, by 57% of the measured size.", "clean_interface": {"method": "r²SCAN", "surface_cells_of_wire_and_partner": [7, 12], "angle_between_their_shortest_lattice_vectors_deg": 10.9, "wire_strain_percent": 0, "partner_principal_strains_percent": [-2.8, -2.8], "wire_thickness_A": 16.0, "partner_thickness_A": 9.5, "wire_atoms_in_a_full_layer": 21, "wire_atoms_added_at_the_interface": 0, "wires_outer_layers": [{"atoms": 21, "spacing_from_the_partners_first_layer_A": 2.79}], "pairs_across_the_interface": {"Ni-N": {"shortest_A": 3.99}, "Ni-Ti": {"shortest_A": 2.99, "within_3.41_A": {"pairs_per_nm2": 13.7, "mean_A": 3.09}}, "Si-N": {"shortest_A": 3.36}, "Si-Ti": {"shortest_A": 2.43, "within_3.25_A": {"pairs_per_nm2": 27.3, "mean_A": 2.75}}}, "a_layer_of_the_wire": "It has 3 planes, over which its values are means. The outermost plane is 2.09 Å from the partner's first layer.", "work_of_separation_J_m2": 3.46, "work_of_adhesion_against_a_perfect_face_J_m2": 3.46, "work_of_parting_one_layer_within_the_wire_J_m2": 2.17, "found_by": "learned potentials' searches over translations and the number of the wire's formula units, with the lowest forms relaxed in r²SCAN. The orientation and termination were chosen, and the interface was kept sharp."}, "in_the_perfect_crystal": [{"form": "in place of Si", "r²SCAN": {"site_without_the_guest": {"neighbours": "4 Ni at a mean 2.33 Å and 6 Si at a mean 2.69 Å", "Voronoi_volume_A3": 14.0}, "guest_to_neighbours_A": {"Ni": [2.46, 2.46, 2.46, 2.46], "Si": [2.79, 2.79, 2.79, 2.79, 2.79, 2.79]}, "guest_Voronoi_volume_A3": 16.0, "largest_move_of_the_host_A": 0.13, "guest_Bader_charge_e": 0.29}}], "at_the_interface": [{"form": "in place of Si, 1.1 Å from the plane (the roomiest site)", "such_places_per_nm2": 1.14, "r²SCAN": {"site_without_the_guest": {"neighbours": "3 Ni at a mean 2.34 Å, 3 Ti at a mean 2.68 Å and 3 Si at a mean 2.74 Å", "Voronoi_volume_A3": 14.9}, "guest_to_neighbours_A": {"Ni": [2.46, 2.46, 2.46], "Ti": [2.72, 2.72, 2.72], "Si": [2.87, 2.87, 2.87, 3.48, 3.48, 3.48]}, "guest_Voronoi_volume_A3": 16.5, "largest_move_of_the_host_A": 0.12, "guest_Bader_charge_e": -0.41, "segregation_energy_eV": -1.01}}, {"form": "in place of Si, 1.0 Å from the plane", "such_places_per_nm2": 1.14, "r²SCAN": {"site_without_the_guest": {"neighbours": "3 Ni at a mean 2.35 Å, 3 Si at a mean 2.48 Å and 3 Ti at a mean 2.69 Å", "Voronoi_volume_A3": 13.8}, "guest_to_neighbours_A": {"Ni": [2.53, 2.53, 2.53], "Si": [2.76, 2.76, 2.76], "Ti": [2.88, 2.89, 2.89]}, "guest_Voronoi_volume_A3": 17.4, "largest_move_of_the_host_A": 0.53, "guest_Bader_charge_e": -0.38, "segregation_energy_eV": -0.79}}, {"form": "in place of Si, 1.1 Å from the plane", "such_places_per_nm2": 3.41, "r²SCAN": {"site_without_the_guest": {"neighbours": "3 Ni at a mean 2.31 Å, 3 Ti at a mean 2.76 Å and 3 Si at a mean 2.67 Å", "Voronoi_volume_A3": 14.0}, "guest_to_neighbours_A": {"Ni": [2.43, 2.46, 2.48], "Ti": [2.57, 2.7, 3.17, 3.21], "Si": [2.76, 2.81, 2.92]}, "guest_Voronoi_volume_A3": 16.0, "largest_move_of_the_host_A": 0.2, "guest_Bader_charge_e": -0.46, "segregation_energy_eV": -0.69}}, {"form": "in place of Si, 2.6 Å from the plane", "such_places_per_nm2": 3.41, "r²SCAN": {"site_without_the_guest": {"neighbours": "4 Ni at a mean 2.33 Å and 6 Si at a mean 2.69 Å", "Voronoi_volume_A3": 13.8}, "guest_off_that_site_A": 0.38, "guest_to_neighbours_A": {"Ni": [2.47, 2.5, 2.53, 2.59], "Si": [2.73, 2.8, 2.88, 2.91, 2.97, 3.03]}, "guest_Voronoi_volume_A3": 17.1, "largest_move_of_the_host_A": 0.63, "guest_Bader_charge_e": 0.27, "segregation_energy_eV": -0.51}}, {"form": "in place of Si, 1.1 Å from the plane", "such_places_per_nm2": 3.41, "r²SCAN": {"site_without_the_guest": {"neighbours": "3 Ni at a mean 2.36 Å, 2 Ti at a mean 2.62 Å and 3 Si at a mean 2.56 Å", "Voronoi_volume_A3": 14.3}, "guest_to_neighbours_A": {"Ni": [2.35, 2.49, 2.62], "Ti": [2.53, 2.84], "Si": [2.63, 2.64, 2.82]}, "guest_Voronoi_volume_A3": 16.0, "largest_move_of_the_host_A": 0.19, "guest_Bader_charge_e": -0.41, "segregation_energy_eV": -0.32}}, {"form": "in place of Si, 2.7 Å from the plane (the tightest site)", "such_places_per_nm2": 3.41, "r²SCAN": {"site_without_the_guest": {"neighbours": "4 Ni at a mean 2.33 Å and 6 Si at a mean 2.66 Å", "Voronoi_volume_A3": 13.6}, "guest_off_that_site_A": 0.53, "guest_to_neighbours_A": {"Ni": [2.5, 2.51, 2.58, 2.62], "Si": [2.72, 2.75, 2.88, 2.89, 2.93, 3.13]}, "guest_Voronoi_volume_A3": 17.5, "largest_move_of_the_host_A": 1.11, "guest_Bader_charge_e": 0.28, "segregation_energy_eV": -0.21}}], "lowest_form": {"segregation_energy_eV": {"r²SCAN": -1.01, "PBEsol": -0.96, "RPBE": -0.8}, "agreement": "The methods agree on the sign. In r²SCAN, PBEsol and RPBE the interface binds the guest. They span 0.21 eV, or 21% of the largest."}, "cohesion": {"method": "The cell is parted between its two materials by 13 Å of vacuum, with a dipole correction, and relaxed. The change in the work of separation is the guest's energy on the faces less that in its lowest form at the interface (Rice and Wang's measure), so a positive one strengthens it and a negative one embrittles it. This is ideal brittle parting, with no plasticity, and it matters only as far as the guest gathers there. r²SCAN relaxed 2 of the potential's forms on the faces. The two materials stay joined at the cell's second interface.", "lab_check": "This sort missed its lab check, of the sign of a guest's effect on adhesion. With the guest in the lowest form that counted on either face, r²SCAN (in some cases r²SCAN+rVV10) had the right sign in 12 of 13 cases where it lowers a measured adhesion, and in 6 of 11 where it raises one (3 of 11 before we found values on oxides' faces unsound, and stopped counting them). With the guest kept on the wire's face those were 9 of 13 and 9 of 11. Most of the measurements are loose, and a bare face can be far more reactive than a real one.", "doubts": ["Some of these results are doubtful; see the notes after them."], "with_the_guest_on_the_face_of_the_wire": {"form": "in place of Si, 0.6 Å beyond the outermost plane of the face of NiSi2", "r²SCAN": {"site_without_the_guest": {"neighbours": "3 Ni at a mean 2.31 Å and 3 Si at a mean 2.61 Å"}, "guest_off_that_site_A": 0.59, "guest_to_neighbours_A": {"Ni": [2.59, 2.59, 2.59], "Si": [2.95, 2.95, 2.95]}, "largest_move_of_the_host_A": 0.04, "guest_Bader_charge_e": 0.3, "change_in_work_function_eV": -0.1, "segregation_energy_eV": -2.53}, "change_in_work_of_separation_eV_per_guest": {"r²SCAN": -1.52, "PBEsol": -1.28, "RPBE": -1.29}, "at_this_coverage": {"r²SCAN": {"J_m2": -0.28, "percent_of_the_clean_work": -8.0}}, "agreement": "The methods agree on the sign. In r²SCAN, PBEsol and RPBE it lowers the work of this parting, which isn't the easiest. They span 0.24 eV, or 16% of the largest."}, "with_the_guest_on_the_face_of_the_other_material": {"form": "2.2 Å beyond the outermost plane of the face of TiN, with one Si site left empty on the other face", "r²SCAN": {"site_without_the_guest": {"neighbours": "3 Ni at a mean 2.31 Å and 3 Si at a mean 2.61 Å"}, "guest_to_neighbours_A": {"Ti": [2.7, 2.7, 3.04], "N": [3.59, 3.88, 3.88]}, "largest_move_of_the_host_A": 0.09, "guest_Bader_charge_e": -1.05, "change_in_work_function_eV": 0.17, "segregation_energy_eV": -3.37}, "change_in_work_of_separation_eV_per_guest": {"r²SCAN": -2.36, "PBEsol": -1.95, "RPBE": -2.23}, "at_this_coverage": {"r²SCAN": {"J_m2": -0.43, "percent_of_the_clean_work": -12.4}}, "agreement": "The methods agree on the sign. In r²SCAN, PBEsol and RPBE it lowers the work of separation of the interface. They span 0.41 eV, or 17% of the largest."}, "notes_on_the_results": {"doubts": ["In r²SCAN, PBEsol and RPBE, on the faces, the cell without the guest is magnetic, and the guest can change its moments.", "The clean NiSi2 parts more easily within itself, so this isn't where the joint would break, and its own atoms may also gain by staying on the other face."]}}, "structure": {"about": "The lowest form at the interface, relaxed in r²SCAN, in Å, from the guest outwards. The interface is normal to z.", "cell": [[9.52, 3.298, 0.0], [-7.616, 6.596, 0.0], [0.0, 0.0, 25.485]], "atoms": "Sb 0.00 0.00 0.00; Ni 1.90 1.15 -1.07; Ni -1.94 1.07 -1.07; Ni 0.05 -2.22 -1.07; Ti -1.34 1.13 2.08; Ti -0.30 -1.73 2.08; Ti 1.65 0.60 2.08; Si -0.01 2.32 -1.68; Si -2.01 -1.17 -1.68; Si 2.01 -1.16 -1.68; Si 3.48 0.00 -0.01; Si -1.74 3.01 -0.01; Si -1.74 -3.01 -0.01; N 0.30 1.64 3.25; N 1.27 -1.08 3.25; N -1.57 -0.56 3.25; Si -3.74 0.06 -0.02; Si 1.92 3.21 -0.02; Si 1.82 -3.27 -0.02; Si -1.90 1.10 -3.28; Si 1.90 1.10 -3.28; Si 0.00 -2.19 -3.28; Ti 0.61 3.30 2.14; Ti 2.56 -2.18 2.14; Ti -3.17 -1.13 2.14; Ti 0.00 0.00 4.47; Ni 0.07 4.44 -0.60; Ni 3.81 -2.28 -0.60; Ni -3.88 -2.16 -0.60; Ni -0.01 2.26 -3.98; Ni -1.95 -1.14 -3.98; Ni 1.96 -1.12 -3.98; Si 0.00 0.00 -4.66; Si 3.84 2.23 -1.52; Si -3.85 2.21 -1.52; Si 0.01 -4.44 -1.52; N -2.58 2.20 3.29; N 3.19 1.13 3.29; N -0.61 -3.33 3.29; Ti -4.18 1.66 2.05; Ti 4.49 0.01 2.21; Ti 1.91 2.19 4.49; Ti -2.85 0.55 4.49; Ti 0.95 -2.75 4.49; Ti -0.95 2.73 4.51; Ti 2.84 -0.54 4.51; Ti -1.89 -2.19 4.51; Si -0.06 4.49 -2.99; Si 3.92 -2.19 -2.99; Si -3.85 -2.30 -2.99; N 2.23 3.83 3.28; N -4.43 0.02 3.28; N 2.20 -3.85 3.28; N -0.65 4.36 3.34; N -3.45 -2.75 3.34; N 4.11 -1.62 3.34; Si 5.71 -1.10 0.09; Ni -5.71 1.10 -0.62; Ni -3.85 2.19 -3.88; Ni 3.83 2.24 -3.89; Ni 0.02 -4.43 -3.89; N -1.27 1.09 5.78; N 1.58 0.55 5.78; N -0.31 -1.64 5.78; Si 1.90 3.31 -4.69; Si -3.82 -0.01 -4.69; Si 1.91 -3.31 -4.69; Si -1.94 3.32 -4.68; Si 3.84 0.02 -4.68; Si -1.91 -3.34 -4.68; Ti -5.99 -0.51 2.05; Ti 5.36 -2.71 2.21; Si -5.71 1.10 -3.01; Si -0.02 2.23 -6.26; Si -1.92 -1.14 -6.26; Si 1.94 -1.09 -6.26; N 0.65 3.28 5.78; N -3.16 -1.08 5.78; N 2.51 -2.20 5.78; Ti 0.96 4.94 4.51; Ti -4.76 -1.63 4.52; Ti -3.82 3.29 4.52; Ni 0.00 0.00 -6.95; Ni 5.71 -1.10 -3.95; Ti 0.32 1.65 7.06; Ti 1.27 -1.10 7.06; Ti -1.59 -0.55 7.06; N -2.23 3.83 5.77; N -2.20 -3.85 5.77; N 4.43 0.02 5.77; N -4.14 1.65 5.78; Ti -5.71 1.10 4.51; Ti 5.71 -1.10 4.54; Ti -6.97 2.15 2.04; Si -3.83 2.19 -6.22; Si 3.81 2.22 -6.22; Si 0.02 -4.41 -6.22; Ti 7.29 -0.60 2.21; Ti -2.55 2.17 7.05; Ti 3.16 1.12 7.05; Ti -0.60 -3.30 7.05; Ni 1.89 3.29 -7.02; Ni -3.79 -0.01 -7.02; Ni 1.90 -3.29 -7.02; Ni -1.95 3.29 -7.03; Ni 3.83 0.04 -7.03; Ni -1.88 -3.34 -7.03; Si 0.00 -2.19 -7.78; Si -1.89 1.10 -7.78; Si 1.90 1.09 -7.78; N 0.00 0.00 8.28; Ti -0.62 4.38 7.00; Ti -3.48 -2.73 7.00; Ti 4.11 -1.65 7.00; Ti -4.45 0.01 7.08; N -6.03 -0.54 5.78; Si 5.71 -1.10 -6.24; N -0.97 2.73 8.24; N -1.88 -2.21 8.24; N 2.85 -0.53 8.24; N -2.85 0.56 8.31; N 1.91 2.19 8.31; N 0.94 -2.75 8.31; Si -0.03 4.37 -7.81; Si 3.80 -2.17 -7.81; Si -3.78 -2.21 -7.81; Si 0.00 0.00 -9.29; Ti -5.40 2.74 7.08; N -6.97 2.19 5.78; N 0.95 4.91 8.28; N -4.73 -1.64 8.28; N 3.78 -3.28 8.28; Si -5.71 1.10 -7.73; Ti -1.24 1.11 9.53; Ti 1.59 0.51 9.53; Ti -0.35 -1.63 9.53; Ti 0.62 3.23 9.42; Ti -3.11 -1.08 9.42; Ti 2.49 -2.15 9.42; N 5.71 -1.10 8.14; Si 1.88 3.29 -9.34; Si -3.79 -0.02 -9.34; Si 1.91 -3.27 -9.34; Si -1.93 3.30 -9.35; Si 3.82 0.02 -9.35; Si -1.90 -3.32 -9.35; Ti -7.29 0.55 7.08; N -5.71 1.10 8.35; Ti 4.48 -0.02 9.28; Ni -0.01 -2.17 -10.10; Ni 1.88 1.07 -10.10; Ni -1.87 1.09 -10.10; Ti -4.12 1.70 9.52; Ni -0.04 4.38 -10.15; Ni 3.81 -2.15 -10.14; Ni -3.77 -2.23 -10.15; Ti 5.39 -2.71 9.28; Si 1.90 -1.11 -10.94; Si 0.01 2.20 -10.94; Si -1.91 -1.09 -10.94; Ti -5.99 -0.58 9.52; Ni -5.71 1.10 -10.00; Si 0.00 0.00 11.59; Si 3.81 2.20 -10.79; Si -3.81 2.20 -10.79; Si 0.00 -4.40 -10.79; Ti 7.27 -0.58 9.28; Ti -7.03 2.17 9.52; Si -1.91 3.14 11.55; Si -1.77 -3.22 11.55; Si 3.68 0.08 11.55; Si -3.97 0.05 11.54; Si 2.03 3.41 11.54; Si 1.94 -3.46 11.54; Ni 0.06 2.19 12.21; Ni -1.92 -1.04 12.21; Ni 1.86 -1.15 12.21; Si 5.71 -1.10 -11.05; Si -1.88 1.10 -12.43; Si 1.89 1.08 -12.43; Si -0.01 -2.18 -12.43; Ni -3.80 2.16 12.47; Ni 3.77 2.21 12.47; Ni 0.03 -4.38 12.47; Si -0.01 4.39 -12.52; Si -3.80 -2.21 -12.52; Si 3.81 -2.18 -12.52; Ni 5.71 -1.10 12.01; Si -5.71 1.10 -12.30"}, "run_times": ["relaxations with the learned potential PET-MAD, which propose the guest's sites, 3 runs (96 to 189 atoms): 75 to 549 s each on 16 vCPUs (AMD EPYC).", "r²SCAN relaxation, 13 runs (96 to 189 atoms): 94 to 1,130 s each on 8 vCPUs (AMD EPYC, AMD EPYC 9755, Intel Xeon).", "r²SCAN single point, with a search for lower electronic states, in the DFT code, 2 runs (96 atoms): 442 to 583 s each on 8 vCPUs (AMD EPYC, Intel Xeon).", "PBEsol stresses of the perfect crystal, for its lattice, in the DFT code (3 atoms): 6 s on 16 vCPUs (AMD EPYC).", "PBEsol single point, with a search for lower electronic states, in the DFT code, 2 runs (96 atoms): 231 to 761 s each on 8 vCPUs (AMD EPYC, Intel Xeon).", "RPBE stresses of the perfect crystal, for its lattice, in the DFT code (3 atoms): 6 s on 16 vCPUs (AMD EPYC).", "RPBE single point, with a search for lower electronic states, in the DFT code, 2 runs (96 atoms): 277 to 297 s each on 8 vCPUs (AMD EPYC, Intel Xeon).", "r²SCAN single point, with a search for lower electronic states, in the DFT code, 7 runs (189 atoms): 1,023 to 1,639 s each on 16 vCPUs (AMD EPYC, Intel Xeon).", "PBEsol single point, with a search for lower electronic states, in the DFT code (189 atoms): 1,656 s on 16 vCPUs (Intel Xeon).", "PBEsol single point, with a search for lower electronic states, in the DFT code, 2 runs (189 atoms): 32 to 86 s each on one H200.", "RPBE single point, with a search for lower electronic states, in the DFT code (189 atoms): 507 s on 16 vCPUs (AMD EPYC).", "RPBE single point, with a search for lower electronic states, in the DFT code, 2 runs (189 atoms): 36 to 84 s each on one H200.", "r²SCAN relaxation (189 atoms): 30 s on one H200.", "r²SCAN relaxation, 3 runs (189 atoms): 1,019 to 1,335 s each on 16 vCPUs (AMD EPYC, Intel Xeon).", "r²SCAN single point, with a search for lower electronic states, in the DFT code (189 atoms): 219 s on one H200.", "r²SCAN single point, with a search for lower electronic states, in the DFT code, 2 runs (189 atoms): 3,181 to 3,331 s each on 32 vCPUs (AMD EPYC).", "PBEsol single point, with a search for lower electronic states, in the DFT code, 2 runs (189 atoms): 68 to 86 s each on one H100.", "RPBE single point, with a search for lower electronic states, in the DFT code, 2 runs (189 atoms): 80 to 87 s each on one H100."]}